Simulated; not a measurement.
{"formula": "RbMgMnBr5", "space_group": "C2/c", "property": "orbital make-up of the electronic states", "method": {"name": "r²SCAN+U+rVV10 (U = 1.7 eV on Mn), with Löwdin's projections of the states", "program": "our DFT code", "known_error": "In our tests on eleven compounds of Cr to Ni, VASP's U, which acts on other orbitals than our DFT code's, gave the d states 1 to 9 points more of the valence edge, in one made the lowest empty state another band's, and moved the d states' centre up by up to 0.4 eV and the anion's p down by up to 0.6 in the five where those were compared, while another choice of orbitals often changes a share by 10 to 60% of itself."}, "notes": ["Our DFT code projects the states on free atoms' orbitals, made orthogonal by Löwdin's method, and our own script averages over energy, so counts and shares are approximate.", "A shell's centre is the mean energy of the middle 80% of its filled states, over all its element's atoms, and its marks are the means around their 10% and 90% points. Its count includes its share of the bonds, so a formally empty shell has one too.", "Energies are from the valence-band top, and states are counted down to −12 eV, or −17 for Rb 4p and Br 4p. A shell may have gaps between its marks, so its centre is a mean and needn't be a level. Weight in a distant band can pull a mark far out, and the centre too.", "The U lowers the filled states of the shell that it acts on and raises the empty ones, so these figures depend on its size.", "The shares of the highest filled and the lowest empty state are means over any states that are degenerate with them. Those within 0.3 eV can differ, since a flatter band nearby can outweigh that state.", "The rest of the states lies in shells that aren't named, such as most elements' outer s, or in no orbital, as between the atoms. At the lowest empty state it is so large that the named shells are a poor description. Most metals' empty p shells aren't projected on, so their neighbours' counts and shares take in part of that weight.", "These states are calculated without spin–orbit coupling, which would split Br 4p and Rb 4p.", "The remaining notes are on the crystal's structure and ground state.", "In our tests on five chlorides and bromides, the gap in r²SCAN with a U was up to 1.5 eV too narrow.", "r²SCAN+U+rVV10 can choose the wrong magnetic order, or give one to a crystal that really has none."], "values": {"filled_shells": {"Rb 4p": {"electrons_per_atom": 6.0, "centre_eV": -9.07, "lower_mark_eV": -9.1, "upper_mark_eV": -9.0}, "Mn 3d": {"electrons_per_atom": 5.2, "centre_eV": -2.8, "lower_mark_eV": -3.7, "upper_mark_eV": -0.6}, "Br 4p": {"electrons_per_atom": 5.7, "centre_eV": -1.44, "lower_mark_eV": -3.2, "upper_mark_eV": -0.4}}, "shares_within_0.3_eV_of_the_valence_band_top_percent": {"Br 4p": 85, "Mn 3d": 13, "the rest": 2}, "shares_within_0.3_eV_of_the_conduction_band_bottom_percent": {"Mn 3d": 63, "Br 4p": 3, "the rest": 34}, "shares_of_the_highest_filled_state_percent": {"Br 4p": 86, "Mn 3d": 13, "the rest": 1}, "shares_of_the_lowest_empty_state_percent": {"Mn 3d": 13, "Br 4p": 4, "the rest": 84}}, "structure": {"cell": {"a": 9.1, "b": 12.28, "c": 9.676, "beta": 110.63}, "sites": [["Rb", "4e", 0, 0.3466, 0.25], ["Mg", "4a", 0, 0, 0], ["Mn", "4e", 0, 0.6857, 0.25], ["Br", "4e", 0, 0.0711, 0.25], ["Br", "8f", 0.115, 0.1985, 0.601], ["Br", "8f", 0.1932, 0.4289, 0.9494]], "relaxed_in": "r²SCAN+U+rVV10 (U = 1.7 eV on Mn)", "starting_structure": "a calculated one from the Alexandria database"}, "ground_state": {"method": "r²SCAN+U+rVV10", "program": "our DFT code", "energy_above_hull_meV_per_atom": 59, "magnetic_order": "antiferromagnetic"}, "notes_on_the_results": {"notes": ["The highest energy at which Rb 4p holds most of the states is −9.00 eV, and the next band begins 4.95 eV above that."]}, "run_times": {"this_property": ["Our DFT code, r²SCAN+U+rVV10 single point with density of states (32 atoms, 3×3×3 k-mesh, 210-point k-mesh for the density of states, spin-polarised): 6.7 min on 16 vCPUs (AMD EPYC)."]}}